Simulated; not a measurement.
{"material": "amorphous SiO₂/largely crystalline HfO₂ with an oxide layer of 75% In and 25% Mg", "family": "dipole layers between amorphous silica and largely crystalline hafnia", "design": {"dopant": "Mg", "codopant": "In", "share": 75}, "added_cations_1e14_per_cm2": {"In": 5.44, "Mg": 1.81}, "method": "Learned potentials made this structure. NEP89 quenched the two films, and PET-MAD relaxed them, and then, with every mass set to 25 u, melted the middle of the stack at 5000 K, held it at 3200 K for 4.5 ps, cooled it to 1400 K in 9 ps and then to 100 K, and relaxed it. r²SCAN at 500 eV (PAW, Γ point, dipole correction) then relaxed it for up to 12 steps, towards 0.12 eV/Å. Atoms tagged 0 stayed where the potentials put them, and those tagged 2 moved as one body. The undoped stacks' and crystalline oxides' values were calculated beforehand in the DFT code, with the same PAW files. A threshold shift is the vacuum step of a blank, which is the same stack with a layer of HfO₂, less this stack's.", "check_against_measurements": "This method missed its check: for six elements, differences between mean shifts were 0.32 V off, where 0.25 was allowed and predicting no change gives 0.44. That supports a large change's direction, and not its size. The other quantities are unchecked. No measured shift was compared for In.", "limits": "There is no silicon channel, gate metal or fixed charge, and the layer was put at the interface by hand. The potentials have no explicit long-range electrostatics. PET-MAD's energies favour large dipoles more than r²SCAN's do, so it probably exaggerates differences between layers. The slab's free faces can set its gap. The melt's height is fixed by an assumed volume for each oxide, which the added thickness mostly repeats.", "note": "This is one small glass. Its step scatters from glass to glass by 0.6 to 1.2 V, depending on the layer, so only the mean of many is a prediction. A state's shares are as the DFT code divides it among the atoms, and another division would give other shares.", "zero_of_the_shifts": "The blank only adds HfO₂ to HfO₂, which should shift nothing, yet its vacuum step lies 0.26 ± 0.05 V from that of the stack with no layer, for an unknown cause. So the zero of these shifts is unsure by about that much, and those from the blank were mostly more negative than the measured ones.", "threshold_shift_of_all_cells_V": {"mean": -0.276, "standard_error": 0.065, "cells": 128, "mean_from_the_stack_with_no_layer": -0.012}, "r2SCAN": {"vacuum_step_hafnia_less_silica_eV": -1.73, "slab_gap_eV": 3.467, "highest_filled_state_shares": {"O": 0.95, "Si": 0.04, "Hf": 0.0, "Mg": 0.0, "In": 0.01}, "lowest_empty_state_shares": {"O": 0.56, "Si": 0.05, "Hf": 0.05, "Mg": 0.01, "In": 0.33}, "threshold_shift_V": 0.186, "largest_force_left_eV_per_angstrom": 0.096, "dopants": {"In": {"effective_coordination_number": 4.43, "oxygen_bond_angstrom": 2.102, "share_of_its_oxygens_on_Si": 0.38, "share_of_its_oxygens_on_Hf": 0.65}, "Mg": {"effective_coordination_number": 5.2, "oxygen_bond_angstrom": 2.022, "share_of_its_oxygens_on_Si": 0.0, "share_of_its_oxygens_on_Hf": 0.9}}, "Si_O_Si_bridges": 41, "oxygens_on_one_Si": 13, "O_O_bonds": 0}, "structure_from_the_learned_potentials": {"cell_angstrom": [10.5, 10.5, 29.0], "elements": "O Si Si Si O O O Si O O O O O O O Si O O Si Si O O Si O O Si O O Si O Si O Si O Si O O O Si O O O O O Si Si O O O Si O O O O Si O O Si O O O O O Si O Si O Si Si Si O O O O O Hf O Hf O O Hf Hf Hf Hf Hf O O O Hf O O O O Hf O Hf O O O O O O O O O O O O O Hf O Hf Hf O Hf Hf O O O O Hf Hf O O O Hf O O Hf O Hf Hf Hf O O O Hf O O O O Hf O O O O O O O O Mg O O O In Mg In In In In In O O", "tags": "1110101001101010110001001000111010000111111011110110101010000101001110101111211111112121212222212212122212221221222111112111222111222211221221211111111111111111111", "positions_angstrom": [[10.36, 4.332, 12.837], [7.498, 8.707, 10.412], [0.795, 4.362, 14.285], [6.634, 8.382, 7.568], [5.52, 1.388, 13.351], [3.826, 2.789, 8.883], [8.412, 9.982, 10.676], [9.465, 2.589, 8.336], [0.504, 2.255, 7.872], [8.059, 3.741, 14.359], [0.287, 8.235, 10.98], [0.215, 10.23, 7.829], [5.84, 8.089, 14.211], [9.564, 5.928, 6.148], [6.468, 8.434, 11.651], [0.152, 10.073, 6.194], [7.995, 4.094, 11.657], [2.938, 2.512, 18.011], [8.408, 1.641, 5.899], [4.251, 2.934, 7.343], [5.741, 6.997, 7.57], [1.321, 5.869, 14.121], [5.97, 5.375, 7.491], [7.142, 5.053, 6.427], [4.659, 4.543, 10.977], [5.689, 0.572, 6.161], [8.088, 7.968, 7.025], [10.138, 7.206, 8.459], [1.799, 1.674, 11.282], [2.339, 5.315, 11.84], [3.947, 5.362, 12.22], [8.391, 1.663, 7.534], [5.344, 3.69, 9.789], [6.766, 9.087, 9.01], [2.854, 0.858, 6.207], [1.548, 0.157, 5.534], [4.211, 0.313, 5.491], [1.287, 0.762, 10.059], [9.989, 7.162, 10.081], [6.397, 2.562, 10.339], [3.343, 1.476, 11.718], [5.119, 6.297, 16.429], [1.273, 3.172, 10.971], [4.683, 4.481, 7.044], [8.579, 4.61, 13.051], [5.224, 8.254, 12.66], [1.761, 3.069, 14.083], [9.11, 2.404, 9.909], [3.076, 2.492, 6.282], [4.16, 0.688, 12.959], [0.023, 5.626, 10.519], [6.43, 4.784, 8.926], [8.376, 7.325, 10.314], [9.149, 4.119, 7.939], [1.584, 1.429, 14.11], [2.651, 0.53, 7.817], [4.402, 6.928, 12.21], [9.586, 7.378, 6.925], [9.504, 0.503, 5.5], [8.792, 3.213, 5.5], [6.974, 1.133, 5.31], [2.992, 7.84, 14.766], [6.045, 9.573, 6.655], [1.665, 7.022, 15.22], [5.433, 1.809, 7.197], [8.686, 4.574, 6.445], [8.285, 1.607, 12.245], [7.912, 2.578, 11.006], [0.928, 4.689, 11.43], [1.196, 0.878, 8.451], [3.051, 0.786, 14.175], [10.424, 8.464, 6.028], [8.386, 10.49, 19.694], [7.324, 3.358, 17.65], [8.362, 2.997, 20.011], [8.245, 7.121, 18.012], [10.129, 1.358, 21.875], [4.524, 1.103, 17.483], [4.88, 8.064, 20.096], [8.008, 6.068, 16.165], [8.727, 4.31, 16.541], [1.286, 1.277, 18.311], [10.061, 9.291, 19.569], [6.452, 9.587, 19.619], [6.629, 5.137, 23.263], [2.001, 6.074, 16.491], [4.881, 9.089, 23.628], [4.944, 2.723, 20.032], [4.881, 7.721, 22.157], [4.992, 10.048, 16.194], [3.125, 3.886, 21.677], [6.629, 6.604, 21.869], [10.133, 3.886, 21.68], [10.129, 5.135, 23.266], [3.127, 1.357, 21.872], [9.92, 9.784, 15.735], [4.876, 3.84, 23.628], [1.382, 9.085, 23.629], [8.296, 8.614, 16.294], [10.128, 6.605, 21.873], [1.441, 7.95, 20.021], [1.381, 3.839, 23.64], [1.378, 1.028, 23.69], [8.379, 1.032, 23.689], [3.442, 7.932, 17.916], [8.376, 6.283, 23.687], [6.636, 3.884, 21.68], [4.88, 1.03, 23.682], [6.97, 5.856, 19.006], [4.88, 2.471, 22.156], [6.637, 9.134, 21.674], [4.393, 8.121, 16.057], [1.378, 7.72, 22.154], [1.378, 6.282, 23.687], [8.38, 7.722, 22.155], [10.244, 3.957, 19.557], [4.947, 2.622, 16.231], [10.152, 7.89, 18.092], [1.306, 10.457, 19.792], [8.39, 7.973, 19.982], [10.129, 10.382, 23.26], [3.11, 9.264, 19.485], [0.618, 0.86, 15.222], [1.514, 5.024, 19.378], [3.131, 6.606, 21.873], [6.632, 10.386, 23.259], [10.131, 9.135, 21.673], [4.642, 0.063, 19.463], [6.5, 4.007, 19.46], [2.746, 0.008, 17.685], [1.378, 2.473, 22.164], [8.381, 2.475, 22.162], [3.128, 10.382, 23.259], [8.384, 3.84, 23.638], [6.51, 0.641, 18.065], [1.286, 2.586, 20.02], [3.128, 5.134, 23.264], [6.633, 1.356, 21.869], [10.159, 2.691, 17.95], [4.881, 6.282, 23.69], [8.383, 9.089, 23.63], [3.175, 3.77, 19.556], [3.128, 9.134, 21.672], [9.125, 9.364, 13.843], [10.159, 0.036, 17.717], [6.47, 8.359, 17.994], [4.572, 4.97, 18.942], [0.922, 1.024, 12.58], [4.319, 9.607, 12.593], [10.431, 4.133, 15.569], [5.174, 6.769, 18.583], [0.535, 8.143, 15.462], [4.272, 4.695, 13.639], [9.461, 5.285, 18.218], [7.91, 7.588, 14.496], [6.897, 9.939, 16.559], [9.907, 9.829, 11.979], [4.628, 4.493, 15.63], [7.382, 1.654, 14.083], [1.424, 6.764, 18.288], [8.4, 1.504, 18.207], [8.483, 6.171, 13.223], [8.181, 0.797, 15.777]]}, "structure_after_r2SCAN": {"cell_angstrom": [10.5, 10.5, 29.0], "elements": "O Si Si Si O O O Si O O O O O O O Si O O Si Si O O Si O O Si O O Si O Si O Si O Si O O O Si O O O O O Si Si O O O Si O O O O Si O O Si O O O O O Si O Si O Si Si Si O O O O O Hf O Hf O O Hf Hf Hf Hf Hf O O O Hf O O O O Hf O Hf O O O O O O O O O O O O O Hf O Hf Hf O Hf Hf O O O O Hf Hf O O O Hf O O Hf O Hf Hf Hf O O O Hf O O O O Hf O O O O O O O O Mg O O O In Mg In In In In In O O", "tags": "1110101001101010110001001000111010000111111011110110101010000101001110101111211111112121212222212212122212221221222111112111222111222211221221211111111111111111111", "positions_angstrom": [[10.349, 4.378, 12.71], [7.545, 8.787, 10.387], [0.764, 4.444, 14.157], [6.634, 8.382, 7.568], [5.464, 1.451, 13.247], [3.826, 2.789, 8.883], [8.488, 10.052, 10.593], [9.465, 2.589, 8.336], [0.504, 2.255, 7.872], [8.045, 3.931, 14.207], [0.309, 8.259, 10.962], [0.215, 10.23, 7.829], [5.71, 8.25, 14.051], [9.564, 5.928, 6.148], [6.522, 8.582, 11.646], [0.152, 10.073, 6.194], [7.978, 4.169, 11.527], [2.698, 2.827, 17.704], [8.408, 1.641, 5.899], [4.251, 2.934, 7.343], [5.741, 6.997, 7.57], [1.364, 5.905, 13.879], [5.97, 5.375, 7.491], [7.142, 5.053, 6.427], [4.677, 4.562, 10.945], [5.689, 0.572, 6.161], [8.088, 7.968, 7.025], [10.138, 7.206, 8.459], [1.755, 1.744, 11.226], [2.348, 5.401, 11.626], [3.931, 5.485, 12.083], [8.391, 1.663, 7.534], [5.336, 3.695, 9.764], [6.766, 9.087, 9.01], [2.854, 0.858, 6.207], [1.548, 0.157, 5.534], [4.211, 0.313, 5.491], [1.26, 0.764, 10.053], [9.985, 7.204, 10.069], [6.384, 2.556, 10.291], [3.298, 1.594, 11.639], [5.036, 6.651, 16.255], [1.251, 3.227, 10.862], [4.683, 4.481, 7.044], [8.595, 4.748, 12.877], [5.158, 8.383, 12.487], [1.678, 3.111, 14.061], [9.122, 2.41, 9.9], [3.076, 2.492, 6.282], [4.1, 0.776, 12.849], [-0.032, 5.66, 10.458], [6.43, 4.784, 8.926], [8.381, 7.386, 10.317], [9.149, 4.119, 7.939], [1.512, 1.47, 14.054], [2.651, 0.53, 7.817], [4.405, 7.048, 11.958], [9.586, 7.378, 6.925], [9.504, 0.503, 5.5], [8.792, 3.213, 5.5], [6.974, 1.133, 5.31], [2.891, 8.005, 14.443], [6.045, 9.573, 6.655], [1.653, 7.092, 14.939], [5.433, 1.809, 7.197], [8.686, 4.574, 6.445], [8.246, 1.681, 12.207], [7.896, 2.621, 10.95], [0.931, 4.746, 11.312], [1.196, 0.878, 8.451], [2.989, 0.845, 14.069], [10.424, 8.464, 6.028], [8.121, 10.797, 19.393], [7.139, 3.691, 17.345], [8.133, 3.335, 19.712], [8.016, 7.421, 17.726], [9.889, 1.715, 21.565], [4.283, 1.385, 17.176], [4.627, 8.4, 19.791], [7.852, 6.331, 15.883], [8.589, 4.588, 16.267], [1.054, 1.612, 18.02], [9.839, 9.639, 19.277], [6.172, 9.955, 19.326], [6.389, 5.494, 22.953], [2.074, 6.205, 16.245], [4.641, 9.446, 23.318], [4.712, 3.072, 19.73], [4.641, 8.078, 21.848], [4.8, 10.315, 15.929], [2.885, 4.244, 21.368], [6.389, 6.962, 21.559], [9.893, 4.243, 21.371], [9.889, 5.493, 22.956], [2.887, 1.714, 21.562], [9.865, 9.745, 15.72], [4.636, 4.197, 23.318], [1.142, 9.443, 23.319], [8.059, 8.847, 16.038], [9.888, 6.962, 21.563], [1.158, 8.27, 19.681], [1.141, 4.196, 23.33], [1.138, 1.386, 23.38], [8.139, 1.389, 23.379], [3.181, 8.251, 17.609], [8.136, 6.641, 23.377], [6.396, 4.242, 21.37], [4.64, 1.387, 23.372], [6.744, 6.168, 18.731], [4.64, 2.828, 21.847], [6.397, 9.491, 21.364], [4.23, 8.393, 15.785], [1.139, 8.078, 21.845], [1.138, 6.639, 23.377], [8.14, 8.08, 21.845], [10.025, 4.305, 19.266], [4.746, 2.93, 16.024], [9.982, 8.352, 17.615], [1.087, 10.806, 19.526], [8.282, 8.236, 19.653], [9.889, 10.74, 22.951], [2.846, 9.59, 19.178], [0.565, 0.868, 15.168], [1.304, 5.372, 19.067], [2.891, 6.963, 21.563], [6.392, 10.743, 22.949], [9.891, 9.492, 21.364], [4.363, 0.403, 19.182], [6.287, 4.308, 19.144], [2.486, 0.309, 17.399], [1.138, 2.83, 21.854], [8.141, 2.832, 21.852], [2.888, 10.739, 22.949], [8.144, 4.197, 23.329], [6.24, 0.974, 17.794], [1.056, 2.938, 19.714], [2.888, 5.492, 22.954], [6.393, 1.714, 21.56], [9.917, 3.047, 17.664], [4.641, 6.64, 23.38], [8.143, 9.446, 23.321], [2.946, 4.1, 19.229], [2.888, 9.491, 21.362], [9.109, 9.48, 13.77], [9.927, 0.379, 17.525], [6.259, 8.693, 17.749], [4.343, 5.256, 18.529], [0.874, 1.112, 12.521], [4.235, 9.715, 12.393], [10.375, 4.424, 15.436], [4.956, 7.089, 18.313], [0.45, 8.116, 15.233], [4.197, 4.946, 13.561], [9.309, 5.684, 17.946], [7.799, 7.774, 14.204], [6.702, 10.207, 16.306], [9.956, 9.883, 11.929], [4.371, 4.843, 15.602], [7.29, 1.873, 13.984], [1.205, 7.076, 17.911], [8.163, 1.799, 17.853], [8.547, 6.308, 13.048], [8.054, 1.044, 15.681]]}, "run_times": ["melt and quench of 2 cells with the learned potential PET-MAD, 64 runs (163 atoms): 2,043 to 5,865 s each on 4 vCPUs (AMD EPYC, Intel Xeon).", "r²SCAN relaxation, 128 runs (163 atoms): 87 to 713 s each on 16 vCPUs (AMD EPYC, Intel Xeon).", "HSE06 single point, 4 runs (163 atoms): 634 to 851 s each on 16 vCPUs (AMD EPYC, Intel Xeon)."]}